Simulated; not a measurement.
{"formula": "YbAuIn2", "space_group": "Cmcm", "property": "optical response and colour of a metal", "method": {"name": "r²SCAN", "program": "dft", "known_error": "In our tests on 21 metals, its reflectance near 633 nm missed the measured one by 4 percentage points in the median, but by 19 to 28 in copper, TiN and AuAl₂, and in an earlier test by 38 in VN."}, "notes": ["The spectrum is that of independent particles, without local fields or spin–orbit coupling. The free electrons' damping isn't calculated, but taken as 0.1 eV. The transitions between bands are smeared by 0.1 eV, and their lifetimes, which would smooth peaks and dips, are left out.", "A reflectance is a flat surface's at normal incidence, and the colour is that of its mirror reflection in daylight. They and ε are means over polarisations. The film is free-standing and has that mean ε, and the sunlight is AM1.5G. The sphere is far smaller than the wavelength, and a value for a range is a mean over photon energy.", "r²SCAN puts the filled d bands of Au too high, so any transitions from them begin too low, in a true metal by some tenths of an eV. Correlation, which makes the electrons of a narrow f band heavier, is left out, so the real plasma energies are probably lower. r²SCAN misplaces the f levels of Yb, so the transitions from or to them are unreliable.", "The lowest plasmon is taken as the first energy at which ε₁ rises through zero with an ε₂ under 2, or under 5 if that zero is sharp. The strongest peak of energy loss can lie far higher. Over 8 eV ε₁ often grazes zero, so the plasmon can be many eV wide, and another zero could have counted. Its energy hasn't been tested against measurement.", "The remaining notes are on the crystal's structure and ground state.", "r²SCAN binds trivalent Yb too weakly, by about 0.6 eV for each Yb atom beyond its usual error, and divalent YbCl₂ by 0.4, in our tests against measurement. It also puts Yb's filled 4f levels too high, which narrows the gap of a compound of divalent Yb or closes it."], "caution": "The crystal's structure or ground state is in some doubt; see the notes after the results.", "structure": {"cell": {"a": 4.557, "b": 10.771, "c": 7.557}, "sites": [["Yb", "4c", 0, 0.0762, 0.25], ["Au", "4c", 0, 0.7893, 0.25], ["In", "8f", 0, 0.3664, 0.0499]], "relaxed_in": "r²SCAN", "starting_structure": "a measured one from the Crystallography Open Database"}, "values": {"unscreened_plasma_energy_of_free_electrons_eV": 3.54, "least_unscreened_plasma_energy_over_polarisations_eV": 3.06, "polarisation_of_plasmon_and_onset": "along a", "lowest_plasmon_eV": 12.16, "interband_onset_eV": null, "reflectance_percent": {"450 nm": 61, "550 nm": 58, "633 nm": 58, "650 nm": 58}, "permittivity_at_633_nm": {"ε1": -2.6, "ε2": 24}, "interband_ε2": {"0.5 eV": 84, "0.75 eV": 46, "1 eV": 32, "1.25 eV": 32, "1.5 eV": 26, "2 eV": 23, "3 eV": 15, "5 eV": 4.7}, "plasmonic_quality_−ε1/ε2_at_633_nm": 0.11, "colour_CIELAB": {"L*": 81, "a*": -1, "b*": -2, "C*": 2}, "sunlight_absorbed_by_an_opaque_piece_percent": 38, "daylight_through_a_10_nm_film_percent": 18, "width_of_hyperbolic_range_eV": 0.0, "absorption_of_a_small_sphere_in_water_um2_per_um3": {"400 to 700 nm": 12, "700 to 1350 nm": 5.0}, "mean_interband_ε2_from_800_to_2500_nm": 40}, "ground_state": {"method": "r²SCAN", "program": "dft", "energy_above_hull_meV_per_atom": 0, "magnetic_order": "none"}, "notes_on_the_results": {"notes": ["The free electrons' plasma energy is 3.54 eV (4.1 along a, 3.1 along b and 3.4 along c). The plasmon is given for light polarised along a, where the crystal conducts best. That polarisation's ε₁ first rises through zero at 1.23 eV, but with an ε₂ of 20 that is too damped to count as a plasmon. The lowest zero that is sharp, or has little loss, is the plasmon at 12.16 eV.", "For light polarised along a, the ε₂ of the transitions between bands is already over 1 at 0.3 eV, the lowest energy that is looked at, so no onset is given. A clear window, in which it stays under 1 just above the plasmon, is looked for only where the plasmon lies under 5 eV.", "At 633 nm, by axis, ε is 6.0 + 18i along a, −9.7 + 32i along b and −4.2 + 23i along c. Depending on the polarisation, it reflects 48% along a, 67% along b and 60% along c, a contrast of 19 points.", "The absorption of a small sphere of it in water has no strong, clear peak between 0.5 and 5 eV, but rises to 113 μm² per μm³ by 5 eV. The sphere's plasmon needs ε₁ near −3.5 and a small ε₂.", "From 0.53 eV to 2.43 eV, ε₁ is negative for one polarisation and positive for another. But to count as hyperbolic it has to be larger in size than ε₂ in both, and no such range is 0.05 eV wide. Within that stretch it comes nearest at 2.24 eV, where ε is 8.6 + 22i along a, −9.5 + 25i along b and −3.9 + 22i along c.", "The remaining notes are on the crystal's structure and ground state.", "Spin–orbit coupling takes the ground state's density of states at the Fermi level from 0.51 to 2.65 per eV per atom. So large a change may come from a sharp peak, and is then unreliable."]}, "run_times": {"this_property": ["r²SCAN single point with independent-particle optics (8 atoms, 320 k-points, 63 empty bands): 54 min on 4 vCPUs (AMD EPYC)."]}}